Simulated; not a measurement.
{"formula": "Cs2CaPd3F12", "space_group": "R-3m", "property": "electric field gradients and quadrupole couplings", "method": {"name": "r²SCAN", "program": "dft", "known_error": "In our tests on 74 crystals, none a known magnet or with a U, 83 quadrupole couplings lay typically 10% from the measured ones, but small ones can be far off, and in four salts with nearly degenerate d orbitals Fe's Mössbauer splittings were mostly 1.6 to 3 times too large."}, "notes": ["The gradients are for atoms at rest. Vzz is the tensor's principal value of largest size. A coupling is the size of eQVzz/h, for the isotope's tabulated quadrupole moment Q (Stone, IAEA, INDC(NDS)-0833, 2021). A site's number counts its element's sites in the structure's order.", "The remaining notes are on the crystal's structure and ground state.", "Without a U, r²SCAN can turn an insulating oxide or halide with moments into a metal.", "r²SCAN can give a metal moments that are too large, or that the real one lacks, and can choose the wrong order."], "caution": "Some of these results are doubtful; see the notes after them.", "values": {"sites": {"Cs": {"Vzz_1e21_V_per_m2": 2.63, "asymmetry": 0.3, "isotope": "133Cs", "quadrupole_coupling_size_MHz": 0.219, "highest_NQR_line_MHz": 0.046}, "Ca": {"Vzz_1e21_V_per_m2": 3.89, "asymmetry": 0.12, "Vzz_axis": "at 72° to its shortest bond (to F)", "isotope": "43Ca", "quadrupole_coupling_size_MHz": 3.84, "highest_NQR_line_MHz": 0.821}, "Pd": {"Vzz_1e21_V_per_m2": null}, "F1": {"Vzz_1e21_V_per_m2": 17.7, "asymmetry": 0.39}, "F2": {"Vzz_1e21_V_per_m2": 17.2, "asymmetry": 0.12}}}, "structure": {"cell": {"a": 7.823, "c": 18.304}, "sites": [["Cs", "6c", 0, 0, 0.3813], ["Ca", "3a", 0, 0, 0], ["Pd", "9d", 0.5, 0, 0.5], ["F", "18h", 0.1326, 0.8674, 0.1796], ["F", "18h", 0.1462, 0.8538, 0.9417]], "relaxed_in": "r²SCAN", "starting_structure": "a calculated one from the Alexandria database"}, "ground_state": {"method": "r²SCAN", "program": "dft", "energy_above_hull_meV_per_atom": 50, "magnetic_order": "antiferromagnetic", "kind_of_order_is_decided_in_this_method": false}, "notes_on_the_results": {"notes": ["In 10²¹ V/m², Vzz comes out as +18.4 (asymmetry 0.08) at Pd. That isn't given as a value, since it's what is left of large parts that cancel, on which our codes have disagreed.", "At Cs, F1 and F2, a coarser mesh of k-points may change the gradient by up to a quarter, or by 0.04 × 10²¹ V/m² where it is small.", "The gradients are those of the magnetic state, whose order, uneven filling of the orbitals or slight distortion can give a site a gradient or an asymmetry that the structure's symmetry forbids. Where it makes a site's atoms differ, the largest is given. Vzz runs from +8.2 to +18.4 at Pd, from +16.0 to +17.7 at F1 and from +12.0 to +17.2 at F2. An NQR line leaves out the hyperfine field of that order, which would split it.", "The remaining notes are on the crystal's structure and ground state.", "The magnetic order is undecided, since the lowest states are too close to rank with confidence.", "In its magnetic order, a distortion strains the crystal by up to 2.7% and shifts atoms by up to 0.10 Å, which is averaged out in the structure that is given."]}, "run_times": {"this_property": ["r²SCAN single point with electric field gradients, 2 runs (36 atoms, spin-polarised): 60 s (98 k-points) and 2.5 min (192 k-points) on 16 vCPUs (Intel Xeon)."]}}